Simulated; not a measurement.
{"formula": "Tl2Hg3Se4", "space_group": "C2/c", "property": "relaxed structure and ground state", "method": {"name": "optB88-vdW", "program": "VASP 6.6.1", "in_general": "The crystal is relaxed with density functional theory in VASP, a plane-wave PAW code, using optB88-vdW, a nonlocal van der Waals functional, with spin. DFT starts from a learned potential's guess (PET-MAD or PET-OMat) where that lies near the starting structure, and from the starting structure too where the guess goes far. A few collinear magnetic orders are tried wherever a moment survives, and the relaxation keeps the starting symmetry unless such an order lowers it. All this is at 0 K, for perfectly ordered crystals, without zero-point energy, spin–orbit coupling or a Hubbard U. VASP gives the energies, forces and stresses, and our own optimiser moves the atoms and the cell, with the stress corrected for the finite cutoff.", "caveats": ["Spin–orbit coupling, which is left out, may narrow or close this gap. In our tests on 202 insulators with thallium, pooled over methods from PBE and r²SCAN to hybrids and G₀W₀, it took 0.15 eV off the gap in the median, and up to 1.0."]}, "structure": {"cell": {"a": 12.245, "b": 7.058, "c": 13.581, "beta": 116.58}, "sites": [["Tl", "8f", 0.1681, 0.0856, 0.0493], ["Hg", "4e", 0, 0.1352, 0.25], ["Hg", "8f", 0.0566, 0.3811, 0.6523], ["Se", "8f", 0.099, 0.3575, 0.4337], ["Se", "8f", 0.1839, 0.1033, 0.7623]], "relaxed_in": "optB88-vdW", "starting_structure": "a measured one from the Crystallography Open Database", "before_relaxation": {"space_group": "C2/c", "cell": {"a": 11.977, "b": 6.926, "c": 13.203, "beta": 116.36}, "sites": [["Tl", "8f", 0.1648, 0.0865, 0.0456], ["Hg", "4e", 0, 0.1338, 0.25], ["Hg", "8f", 0.0625, 0.3835, 0.6529], ["Se", "8f", 0.0972, 0.3621, 0.4309], ["Se", "8f", 0.1828, 0.1018, 0.7631]]}}, "values": {"volume_Å3_per_atom": 29.16, "density_g_per_cm3": 8.39, "formation_energy_eV_per_atom": -0.242, "band_gap_eV": 0.94, "least_direct_gap_eV": 0.98, "magnetic_order": "none"}, "measured": ["Measured at an unlisted temperature: a = 11.977 Å, b = 6.926 Å, c = 13.203 Å and β = 116.36° (Johnsen et al., Chemistry of Materials, 2011; COD 4000818). The relaxed volume is 7.0% larger. In the measured cell, the relaxed fractional coordinates put every atom within 0.07 Å of its measured place."], "notes_on_the_results": {"notes": ["Relaxed Tl₂Hg₃Se₄: space group C2/c, 18 atoms in the primitive cell, 29.16 Å³ per atom, 8.39 g/cm³", "Neighbours: Tl has 4 Se at 3.11 to 3.43 Å, 1 Hg at 3.56 Å and 1 Tl at 3.69 Å [TlSe₄, all to one side, with angles of 67 to 156°; 2 more Se at 3.89 to 3.99 Å]. Hg1 has 4 Se (2 at 2.73 and 2 at 2.76 Å) [HgSe₄ tetrahedron, angles 105 to 115°]. Hg2 has 4 Se (2 at 2.53, 1 at 3.24 and 1 at 3.26 Å, the nearest two 167° apart), 1 Hg at 3.50 Å and 1 Tl at 3.56 Å [HgSe₄, with angles of 80 to 167°]. Se1 has 3 Hg (1 at 2.53, 1 at 2.73 and 1 at 3.24 Å, the nearest two 94° apart) and 2 Tl at 3.19 and 3.43 Å. Se2 has 3 Hg (1 at 2.53, 1 at 2.76 and 1 at 3.26 Å, the nearest two 100° apart) and 2 Tl at 3.11 and 3.24 Å.", "Formation energy: −0.242 eV per atom, from hcp Tl (space group P6_3/mmc), β-Hg (space group I4/mmm; optB88-vdW puts this form 26 meV per atom lower than α-Hg) and trigonal Se (space group P3_121).", "Magnetism: no moments survive from a start with parallel spins.", "Band gap (optB88-vdW): 0.94 eV, indirect, from a point near k = (0.79, 0.34, −0.3) to Γ. The least direct gap is 0.98 eV, at Γ. Spin–orbit coupling, which is left out, may narrow or close this gap. In our tests on 202 insulators with thallium, pooled over methods from PBE and r²SCAN to hybrids and G₀W₀, it took 0.15 eV off the gap in the median, and up to 1.0. Here k is in the reciprocal axes of the conventional cell."]}, "run_times": {"this_calculation": ["VASP, optB88-vdW single point, 2 runs (18 atoms): 2.3 min (15 k-points, spin-polarised, light settings) and 3.5 min (72 k-points) on 32 vCPUs (Intel Xeon).", "The learned potential PET-OMat, finite-difference Hessian to precondition DFT's relaxation, 3 runs (18 atoms): 10 to 11 s each on 4 vCPUs (AMD EPYC), summing to 32 s.", "VASP, optB88-vdW relaxation, 3 runs (18 atoms): from 4.7 min (15 k-points, 4 steps) to 7.8 min (50 k-points, 3 steps) on 32 vCPUs, summing to 20 min.", "VASP, optB88-vdW single point with band energies (18 atoms, 50 k-points, bands at 133 k-points): 11 min on 32 vCPUs (AMD EPYC).", "Together these used 20 vCPU-hours."]}}